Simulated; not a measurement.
{"formula": "YbTe", "space_group": "Fm-3m", "property": "relaxed structure and ground state", "method": {"name": "MS2", "program": "VASP 6.6.1", "in_general": "The crystal is relaxed with density functional theory in VASP, a plane-wave PAW code, using MS2, a meta-GGA functional, with spin. DFT starts from a learned potential's guess (PET-MAD or PET-OMat) where that lies near the starting structure, and from the starting structure too where the guess goes far. A few collinear magnetic orders are tried wherever a moment survives, and the relaxation keeps the starting symmetry unless such an order lowers it. All this is at 0 K, for perfectly ordered crystals, without zero-point energy, spin–orbit coupling, a Hubbard U or long-range dispersion forces. VASP gives the energies, forces and stresses, and our own optimiser moves the atoms and the cell, with the stress corrected for the finite cutoff. In our tests, runs on one structure settled in states up to 0.17 eV per atom apart, and volumes were up to 8% too small."}, "caution": "Some of these results are doubtful; see the notes after them.", "structure": {"cell": {"a": 6.18}, "sites": [["Yb", "4a", 0, 0, 0], ["Te", "4b", 0.5, 0.5, 0.5]], "relaxed_in": "MS2", "starting_structure": "a measured one from the Crystallography Open Database", "before_relaxation": {"space_group": "Fm-3m", "cell": {"a": 6.366}, "sites": [["Yb", "4a", 0, 0, 0], ["Te", "4b", 0.5, 0.5, 0.5]]}}, "values": {"volume_Å3_per_atom": 29.5, "density_g_per_cm3": 8.46, "formation_energy_eV_per_atom": -1.591, "band_gap_eV": 0.0, "magnetic_order": "none"}, "measured": ["Measured at an unlisted temperature: a = 6.366 Å (Colloques Internationaux du Centre National de la Recherche Scientifique 157, 397, 1967; COD 1540129). The relaxed volume is 8.5% smaller."], "notes_on_the_results": {"notes": ["Relaxed YbTe: space group Fm-3m, 2 atoms in the primitive cell, 29.50 Å³ per atom, 8.46 g/cm³", "Neighbours: Yb has 6 Te at 3.09 Å [YbTe₆ octahedron]. Te has 6 Yb at 3.09 Å.", "Formation energy: −1.591 eV per atom, from fcc Yb (space group Fm-3m) and trigonal Te (space group P3_121).", "Magnetism: no moments. No lower state came from starting with parallel spins. The first, coarse run had moments, which died in the relaxation.", "Band gap (MS2): none, as the valence and conduction bands overlap, by at least 0.19 eV. The density of states at the Fermi level, averaged over about 0.1 eV, is 0.68 per eV per atom. But MS2 puts ytterbium's filled 4f states too high, which often closes a gap. The electrons here nearly fill whole bands, so the real crystal may well be a semiconductor."], "on_the_method": {"caveats": ["The density of states at the Fermi level, averaged over about 0.1 eV, is 0.68 per eV per atom. But MS2 puts ytterbium's filled 4f states too high, which often closes a gap."]}}, "run_times": {"this_calculation": ["VASP, MS2 single point, 3 runs (2 atoms, light settings): from 42 s (9×9×9 k-mesh) to 2.9 min (4×4×4 k-mesh, spin-polarised) on 4 vCPUs, summing to 5.2 min.", "The learned potential PET-OMat, finite-difference Hessian to precondition DFT's relaxation, 3 runs (2 atoms): 7 to 8 s each on 4 vCPUs (Intel Xeon), summing to 22 s.", "VASP, MS2 relaxation, 3 runs (2 atoms): from 5.6 min (12×12×12 k-mesh, 3 steps) to 15 min (9×9×9 k-mesh, spin-polarised, 5 steps) on 4 vCPUs, summing to 33 min.", "VASP, MS2 single point with band energies (2 atoms, 9×9×9 k-mesh, bands at 72 k-points): 93 s on 4 vCPUs (AMD EPYC).", "Together these used 2.7 vCPU-hours."]}}